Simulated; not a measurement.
{"formula": "Sr2TaN3", "space_group": "C2/c", "property": "point defect", "of": {"defect": "Sr on Ta's site"}, "method": {"name": "HSE06 supercell at one k-point, with the atoms held where r²SCAN left them after a search in PBEsol, and corrected for its size", "program": "VASP 6.6.1, with our DFT code for the band gap and the permittivities, and pydefect 0.10.1 for the correction", "known_error": "This sort of defect wasn't checked systematically, but donors' levels deeper than 0.1 eV were 0.3 eV from measured ones on average, and anion vacancies' 0.5 eV."}, "notes": ["Charges from +3 to −3 were calculated, in a supercell of 72 atoms whose images lie 10.6 Å apart. There, at one mean-value k-point, away from Γ, VASP relaxed 30 defect structures with PBEsol, and then, with r²SCAN, the best at each charge that the defect held. A relaxation stops, often at its first step in the second functional, once it is predicted to gain under 4 meV more in the first or 8 meV in the second, and that gain is counted. One that runs out of steps may have up to 50 meV left. The size correction (after Kumagai and Oba) uses a static permittivity of 12.4 to 15.8 by axis.", "VASP then ran HSE06 on seven of the defect's structures and on the perfect cell, with the atoms held. Those are the states that were stable in r²SCAN or might become so, and the hybrid hasn't tested any other charge. The valence-band top is the perfect cell's highest level, moved by r²SCAN's step from its k-point to the true top, and the gap of 3.5 eV is HSE06's by our DFT code. These values leave out spin–orbit coupling, which hardly changes the ground state's gap.", "This Sr has no valence electron left to give once the defect's charge is −3, so at +3 the further holes are on the host's atoms. Only the nearest neighbours are listed, so longer bonds may be left out.", "The remaining notes are on the crystal's structure and ground state.", "The gap in r²SCAN is typically 20 to 30% too narrow, by our tests."], "caution": "Some of these results are doubtful; see the notes after them.", "structure": {"cell": {"a": 6.014, "b": 11.276, "c": 12.593, "beta": 92.23}, "sites": [["Sr", "8f", 0.2309, 0.116, 0.4234], ["Sr", "8f", 0.2445, 0.2013, 0.8594], ["Ta", "8f", 0.2347, 0.4982, 0.3364], ["N", "4e", 0, 0.5822, 0.25], ["N", "4e", 0, 0.9999, 0.25], ["N", "8f", 0.1714, 0.3373, 0.3745], ["N", "8f", 0.2117, 0.0934, 0.0411]], "relaxed_in": "r²SCAN", "starting_structure": "a measured one from the Crystallography Open Database"}, "values": {"host_band_gap_eV": 3.51, "stable_charges": null, "transition_levels": [{"charges": "+3/+2", "above_valence_band_eV": 1.09, "below_conduction_band_eV": 2.42}, {"charges": "+2/0", "above_valence_band_eV": null, "below_conduction_band_eV": null}, {"charges": "0/-3", "above_valence_band_eV": 2.42, "below_conduction_band_eV": 1.09}]}, "ground_state": {"method": "r²SCAN", "program": "our DFT code", "energy_above_hull_meV_per_atom": 0, "magnetic_order": "none"}, "notes_on_the_results": {"notes": ["The study in r²SCAN has these doubts. The closed shell at a charge of +1 came out unstable beside a stable open one, from whose structure it wasn't started. So a lower form or spin of it may have been missed, and its energy and levels aren't settled. The hybrid ran only on its structures, so a level beside a charge of +1 isn't settled here either.", "As the Fermi level rises through the gap, the defect's charge seems to go from +3 to +2, then 0, then −3. (+3/+2) lies 1.09 eV above the valence-band top and 2.42 eV below the conduction-band bottom. (+2/0) isn't settled, and came out 1.10 eV above the valence-band top and 2.41 eV below the conduction-band bottom. It takes more than one electron at once (negative U), and there the charge +1 lies 0.46 eV higher. (0/−3) lies 2.42 eV above the valence-band top and 1.09 eV below the conduction-band bottom. It takes more than one electron at once (negative U), and there the charge −1 lies 1.19 eV higher and −2 lies 0.24 eV higher.", "Counting from the valence-band top, the study from r²SCAN's energies, in the same gap, has (+3/0) at 1.04 eV; (0/−3) at 2.32 eV. Not all of that study's levels are settled.", "At a charge of −3, it has 4 N at 2.35 to 2.42 Å, where Ta had 4 N at 1.90 to 1.99 Å. At a charge of 0, with one unpaired electron and 79% of the atoms' spin on two N, it has 5 N at 2.37 to 2.85 Å, where Ta had 4 N at 1.90 to 1.99 Å, and lies 0.6 Å off the site, and one N atom has moved 3.0 Å off its site, and two N have formed a bond of 1.28 Å. At a charge of +2, with one unpaired electron and 64% of the atoms' spin on two N, it has 5 N at 2.42 to 2.81 Å, where Ta had 4 N at 1.90 to 1.99 Å, and lies 0.5 Å off the site, and 2 N atoms have moved 2.0 to 2.3 Å off their sites, and two N have formed a bond of 1.40 Å. At a charge of +3, it has 5 N at 2.40 to 2.73 Å, where Ta had 4 N at 1.90 to 1.99 Å, and lies 0.6 Å off the site, and 2 N atoms have moved 2.1 to 2.4 Å off their sites, and two N have formed a bond of 1.33 Å.", "At a charge of +3, HSE06 leaves a force of 1.6 eV/Å, net of any in the perfect cell, on an atom, so that state might gain up to some tenths of an eV by relaxing.", "HSE06 often makes so wide a gap too narrow, by a few tenths of an eV or, in the widest, by over 2 eV, so levels may lie further from one edge or both than is given, and one just inside the true gap may be missed.", "The remaining notes are on the crystal's structure and ground state.", "An estimate puts this formula's other structure higher. It rests on a stored DFT result in our DFT code's r²SCAN+rVV10, shifted by a fit to the scale of our DFT code's r²SCAN. Only the shift depends on a structure that a learned potential relaxed."]}, "run_times": {"this_property": ["Our DFT code, r²SCAN single point (24 atoms, 24 k-points): 18 s on 4 vCPUs (AMD EPYC).", "Our DFT code, HSE06 single point with band energies (24 atoms, 24 k-points, bands at 6 k-points): 3.8 min on 16 vCPUs (AMD EPYC).", "Our DFT code, r²SCAN single point with band energies (24 atoms, 50 k-points, bands at 4 k-points): 10 s on 16 vCPUs (AMD EPYC).", "Our DFT code, r²SCAN DFPT Γ-point phonons, permittivity and Born charges with their ground state (24 atoms, 40 k-points, further k-points of its own for the field's response): 67 s on 16 vCPUs (AMD EPYC).", "pydefect, finite-size charge corrections, 39 runs: 2 to 4 s each on 4 vCPUs, summing to 95 s.", "Its runs, timed or not, include those on the perfect crystal, and the semilocal search for the defect's structures."]}}